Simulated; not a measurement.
{"title": "The residual resistivity of TiC (rock salt) with H on sites of C, 12.0 for each 100 of all its sites, which is 24% of its C sites", "composition, at.%": {"Ti": 50.0, "C": 38.0, "H": 12.0}, "the perfect crystal": "TiC (rock salt), Fm-3m (225)", "series": ["The residual resistivity of TiC (rock salt) with H on sites of C", "The residual resistivity of TiC (rock salt) with defects, about 12 for each 100 of all the crystal's sites", "The residual resistivity of carbides with H on sites of C, about 12 for each 100 of all the crystal's sites"], "method": "The Kubo–Greenwood formula, summed by our own script on the levels and velocities of plane-wave PAW DFT in VASP 6.6.1, in r²SCAN, PBEsol and LDA, all on structures that PBEsol relaxed at 520 eV on 2×2×2 k-points. Each method has one self-consistent run on each cell, on 8 other inequivalent k-points, at 400 eV, with a Gaussian smearing of 0.1 eV and the PBE PAW datasets H, C and Ti_pv. The runs have no spin, and no moments were tried. A periodic cell conducts perfectly by itself, so each one's conductivity, as a mean over directions, was summed with an added scattering rate η of 0.1 to 0.5 eV (a Lorentzian's half width), and fitted to 1/(ρ + aη) + cη. The result is the cells' mean ρ, and the extrapolation is our own. The atoms are at rest, so it leaves out phonons, as well as grain boundaries, surfaces, spin–orbit coupling and localisation beyond the cell.", "structures found by": "Three supercells of different shapes each had 104 Ti and 104 C sites. In each, 25 random C atoms were replaced by H. Each cell was shaken and relaxed on the learned potential PET-MAD, and PBEsol then relaxed its atoms and its cell. The disorder is frozen in, and wasn't annealed. We didn't calculate whether the crystal would hold so much, or would hold it in this form, so a real film may instead have other defects, clusters or a second phase.", "our tests": "We compared about 680 of our results with about 3 defects for each 100 sites, in PBEsol, with the dilute limit by another method and program, which they needn't match exactly. In hosts with ample carriers, about 530 defects with no spin gave a median of 0.99 times that limit, with four fifths between 0.78 and 1.22 times, and all between 0.3 and 2.5. Another 70 weak scatterers, whose limit is under 5 µΩ·cm, gave 0.8 to 2.3 times, and 34 that were run with spin 0.2 to 1.9. In semimetals and other hosts with few carriers, 46 gave 0.1 to 3.3 times. That leaves out the cases that we call unresolved and ten whose guests lay in another place, and no larger amount was compared. The functionals share these errors, so their spread is no bound on them.", "lab check": "This method narrowly passed its lab check on crystals. r²SCAN (or PBEsol, for three with moments) was off by a factor of 1.32 on average, where our limit for passing is 1.35, against the measured residual resistivities of 21 crystals with 2 to 26% of vacancies or solutes. It gave 0.6 to 1.3 times the measured value, but 3.5 times for one nitride whose perfect crystal is unstable. It put in the right order all ten pairs that differ only in amount, and whose measured values differ by over 20%. None had interstitials or exchanged atoms, and none was of NiAl, TiN, Ru, Mo, Rh or Ir.", "results": {"r²SCAN": {"the residual resistivity, in µΩ·cm": 206, "the same from each cell alone, µΩ·cm": [191, 222, 205], "the same from η of 0.2 to 0.6 eV, µΩ·cm": 210, "the same for the perfect crystal, which should give zero, µΩ·cm": 3.3, "states at the Fermi level, per eV and atom": 0.33, "the perfect crystal's states there": 0.14}, "PBEsol": {"the residual resistivity, in µΩ·cm": 202, "the same from each cell alone, µΩ·cm": [190, 214, 200], "the same from η of 0.2 to 0.6 eV, µΩ·cm": 205, "the same for the perfect crystal, which should give zero, µΩ·cm": 7.7, "states at the Fermi level, per eV and atom": 0.35, "the perfect crystal's states there": 0.15}, "LDA": {"the residual resistivity, in µΩ·cm": 202, "the same from each cell alone, µΩ·cm": [191, 214, 200], "the same from η of 0.2 to 0.6 eV, µΩ·cm": 205, "the same for the perfect crystal, which should give zero, µΩ·cm": 8.7, "states at the Fermi level, per eV and atom": 0.36, "the perfect crystal's states there": 0.15}}, "the methods' range, as % of their mean": 2, "the resistivity over the number of defects for each 100 of all the sites, µΩ·cm": {"r²SCAN": 17, "PBEsol": 17, "LDA": 17}, "the relaxed cells, in PBEsol": {"density, g/cm³": 4.8, "the perfect crystal's density, g/cm³": 5.01, "swelling over the perfect crystal with as many sites, % by volume (unsure by 0.5 points or more)": -0.3, "the largest principal strain of any cell against the perfect crystal, at equal volumes, % (unsure by up to 2 points)": 0.3, "rms move of the atoms from their sites, Å": 0.07, "shortest and typical distance from an atom of the first element to the nearest of the second, Å": {"H–H": [2.88, 2.98], "H–C": [2.89, 2.97], "H–Ti": [2.04, 2.09], "C–C": [2.98, 3.01], "C–Ti": [2.01, 2.06], "Ti–Ti": [2.85, 2.92]}}, "the first cell": {"vectors, Å": [[6.434, -8.594, 6.445], [-10.719, -6.435, 0.011], [4.302, -6.439, -10.746]], "atoms, Å": [["H", 8.6, -12.84, -2.13], ["H", -0.03, -17.1, -2.11], ["H", 0.0, -15.02, -4.37], ["H", 6.5, -10.74, -2.09], ["H", -2.12, -15.07, -2.2], ["H", -2.19, -17.17, -0.04], ["H", 2.09, -8.56, -4.31], ["H", 4.3, -6.42, -4.32], ["H", 0.0, -12.86, -2.15], ["H", 4.36, -10.74, 0.02], ["H", 4.33, -12.94, 2.16], ["H", 6.39, -10.79, 2.1], ["H", -2.07, -8.53, -4.32], ["H", 0.01, -8.59, -2.18], ["H", -6.48, -10.77, -2.16], ["H", 2.23, -10.78, 2.21], ["H", 0.07, -4.38, -2.18], ["H", 6.45, -17.25, -4.36], ["H", 8.65, -15.01, -4.28], ["H", -4.38, -6.37, 0.04], ["H", -8.59, -6.41, 0.01], ["H", -4.29, -8.52, 2.23], ["H", -2.13, -15.02, -6.38], ["H", -2.14, -12.89, -8.58], ["H", 0.0, -10.8, -8.61], ["C", -2.12, -17.14, -4.25], ["C", -2.12, -8.6, -8.6], ["C", 6.48, -15.03, -2.19], ["C", 2.14, -10.72, -6.44], ["C", 4.29, -8.57, -6.42], ["C", -4.27, -12.89, -6.44], ["C", 2.12, -12.89, -4.28], ["C", 4.3, -10.72, -4.28], ["C", -4.28, -15.03, -4.27], ["C", 2.1, -15.03, -2.17], ["C", 4.31, -12.87, -2.14], ["C", -4.28, -8.58, -6.44], ["C", 4.29, -15.02, 0.0], ["C", 6.45, -12.83, -0.01], ["C", -2.13, -10.74, -6.45], ["C", 0.01, -8.59, -6.47], ["C", 2.17, -6.45, -6.43], ["C", -6.46, -10.69, -6.47], ["C", -2.12, -12.9, -4.27], ["C", 0.01, -10.7, -4.29], ["C", -4.31, -10.72, -4.28], ["C", 2.14, -10.73, -2.15], ["C", 4.3, -8.6, -2.16], ["C", -4.29, -12.87, -2.16], ["C", -0.03, -15.04, -0.03], ["C", 2.19, -12.84, 0.04], ["C", -4.26, -15.09, -0.01], ["C", -4.27, -6.44, -4.29], ["C", -2.16, -15.05, 2.15], ["C", 0.01, -6.45, -4.29], ["C", 2.15, -4.29, -4.3], ["C", -6.44, -8.59, -4.29], ["C", -2.13, -10.7, -2.15], ["C", 2.17, -6.47, -2.18], ["C", -2.12, -12.9, -0.02], ["C", 0.02, -10.73, 0.0], ["C", 2.17, -8.63, 0.01], ["C", 4.3, -6.45, -0.01], ["C", -4.3, -10.72, 0.0], ["C", 0.02, -12.87, 2.16], ["C", 4.29, -8.64, 2.14], ["C", -4.28, -12.88, 2.16], ["C", -6.43, -6.44, -2.12], ["C", 2.17, -12.9, 4.29], ["C", 4.33, -10.79, 4.27], ["C", -4.28, -15.05, 4.32], ["C", -4.29, -8.58, -2.12], ["C", -2.13, -6.45, -2.15], ["C", -8.59, -8.6, -2.14], ["C", -2.18, -8.57, 0.01], ["C", 0.01, -6.46, -0.01], ["C", 2.15, -4.3, -0.02], ["C", -6.42, -8.55, 0.04], ["C", -2.14, -10.72, 2.16], ["C", 0.01, -8.6, 2.16], ["C", 2.15, -6.45, 2.16], ["C", -6.42, -10.69, 2.17], ["C", -2.15, -12.89, 4.32], ["C", 0.03, -10.74, 4.3], ["C", 2.18, -8.61, 4.33], ["C", 4.29, -6.45, 4.31], ["C", 0.0, -17.13, -6.45], ["C", -6.41, -4.32, 0.05], ["C", -0.01, -19.31, -4.26], ["C", -2.16, -4.31, 0.01], ["C", 0.0, -2.15, -0.01], ["C", -2.19, -6.45, 2.14], ["C", 0.0, -4.3, 2.15], ["C", -4.24, -14.99, -8.58], ["C", 2.14, -15.02, -6.44], ["C", 4.3, -12.88, -6.44], ["C", 6.46, -10.71, -6.44], ["C", 2.14, -17.16, -4.29], ["C", 4.32, -15.03, -4.29], ["C", 6.48, -12.88, -4.26], ["C", 2.13, -8.6, -8.62], ["C", 4.28, -6.43, -8.61], ["C", -4.28, -10.73, -8.6], ["C", -0.03, -12.9, -6.46], ["Ti", 6.44, -12.89, -6.45], ["Ti", 2.15, -19.23, -4.29], ["Ti", 4.23, -17.19, -4.3], ["Ti", 6.37, -14.93, -4.31], ["Ti", 8.6, -12.77, -4.38], ["Ti", 0.05, -12.91, -8.52], ["Ti", 2.23, -10.75, -8.6], ["Ti", 4.31, -8.57, -8.61], ["Ti", -2.11, -17.25, -6.45], ["Ti", 0.08, -15.01, -6.45], ["Ti", 2.17, -12.88, -6.45], ["Ti", 4.28, -10.74, -6.45], ["Ti", 0.0, -17.22, -4.38], ["Ti", 2.25, -15.02, -4.3], ["Ti", 4.3, -12.87, -4.31], ["Ti", 6.47, -10.73, -4.41], ["Ti", 0.08, -19.38, -2.15], ["Ti", 2.23, -17.15, -2.14], ["Ti", 4.3, -15.04, -2.16], ["Ti", 6.39, -12.94, -2.14], ["Ti", -4.34, -12.88, -8.5], ["Ti", -2.22, -10.67, -8.6], ["Ti", 0.01, -8.49, -8.53], ["Ti", 2.15, -6.53, -8.52], ["Ti", -4.38, -15.0, -6.43], ["Ti", -2.13, -12.8, -6.36], ["Ti", 0.01, -10.73, -6.35], ["Ti", 2.16, -8.6, -6.53], ["Ti", 4.28, -6.44, -6.52], ["Ti", -2.19, -15.04, -4.24], ["Ti", -0.01, -12.83, -4.36], ["Ti", 2.13, -10.84, -4.29], ["Ti", 4.39, -8.68, -4.3], ["Ti", -2.09, -17.12, -2.15], ["Ti", 0.04, -15.03, -2.06], ["Ti", 2.24, -12.9, -2.14], ["Ti", 4.22, -10.73, -2.23], ["Ti", 0.09, -17.16, 0.04], ["Ti", 2.17, -15.04, 0.01], ["Ti", 4.31, -12.97, -0.07], ["Ti", 6.46, -10.74, -0.03], ["Ti", -4.27, -10.71, -6.43], ["Ti", -2.14, -8.59, -6.53], ["Ti", 0.0, -6.44, -6.45], ["Ti", 2.15, -4.37, -6.41], ["Ti", -4.2, -12.87, -4.3], ["Ti", -2.13, -10.79, -4.29], ["Ti", 0.01, -8.57, -4.41], ["Ti", 2.06, -6.37, -4.29], ["Ti", -4.35, -14.95, -2.13], ["Ti", -2.19, -12.79, -2.14], ["Ti", -0.01, -10.67, -2.18], ["Ti", 2.25, -8.58, -2.06], ["Ti", 4.29, -6.51, -2.06], ["Ti", -2.15, -14.95, 0.1], ["Ti", 0.01, -12.88, 0.11], ["Ti", 2.05, -10.75, -0.08], ["Ti", 4.31, -8.52, 0.02], ["Ti", -2.07, -17.2, 2.26], ["Ti", -0.01, -15.04, 2.14], ["Ti", 2.08, -12.97, 2.15], ["Ti", 4.34, -10.72, 2.19], ["Ti", -6.44, -10.66, -4.39], ["Ti", -4.38, -8.6, -4.29], ["Ti", -2.1, -6.46, -4.29], ["Ti", 0.06, -4.34, -4.39], ["Ti", -4.21, -10.75, -2.17], ["Ti", -2.23, -8.56, -2.03], ["Ti", 0.01, -6.46, -2.16], ["Ti", 2.16, -4.32, -2.17], ["Ti", -4.27, -12.87, 0.0], ["Ti", -2.13, -10.73, 0.02], ["Ti", 0.02, -8.6, 0.12], ["Ti", 2.13, -6.43, -0.01], ["Ti", -4.29, -14.94, 2.14], ["Ti", -2.13, -12.88, 2.17], ["Ti", -0.1, -10.74, 2.19], ["Ti", 2.15, -8.5, 2.15], ["Ti", 4.29, -6.45, 2.15], ["Ti", -2.15, -15.01, 4.22], ["Ti", 0.0, -12.87, 4.3], ["Ti", 2.17, -10.75, 4.3], ["Ti", 4.28, -8.61, 4.21], ["Ti", -6.43, -8.47, -2.12], ["Ti", -4.27, -6.43, -2.26], ["Ti", -2.22, -4.32, -2.07], ["Ti", 0.0, -2.05, -2.04], ["Ti", -6.42, -10.75, 0.11], ["Ti", -4.31, -8.69, -0.07], ["Ti", -2.02, -6.44, 0.01], ["Ti", 0.03, -4.32, 0.11], ["Ti", -4.27, -10.85, 2.18], ["Ti", -2.07, -8.57, 2.16], ["Ti", 0.01, -6.44, 2.19], ["Ti", 2.14, -4.3, 2.18], ["Ti", -4.27, -12.91, 4.32], ["Ti", -2.14, -10.72, 4.3], ["Ti", 0.02, -8.6, 4.3], ["Ti", -8.57, -8.69, -0.01], ["Ti", -6.41, -6.42, -0.06], ["Ti", -4.32, -4.33, -0.05], ["Ti", -2.07, -2.27, 0.0], ["Ti", -0.01, -21.43, -4.27], ["Ti", -6.51, -8.62, 2.08]]}, "run_times": ["relaxations with the learned potential PET-MAD, and not DFT, 4 runs (208 atoms): 16 to 41 s each on 4 vCPUs (AMD EPYC, Intel Xeon).", "PBEsol relaxation, in VASP, 5 runs (208 atoms): 537 to 3,490 s each on 32 vCPUs (AMD EPYC).", "r²SCAN single point with optical matrix elements, in VASP, 6 runs (208 atoms): 1,675 to 4,544 s each on 32 vCPUs (AMD EPYC).", "PBEsol single point with optical matrix elements, in VASP, 6 runs (208 atoms): 1,288 to 2,178 s each on 32 vCPUs (AMD EPYC, Intel Xeon).", "LDA single point with optical matrix elements, in VASP, 6 runs (208 atoms): 1,264 to 2,766 s each on 32 vCPUs (AMD EPYC)."]}